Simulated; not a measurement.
{"formula": "La3CoInS7", "space_group": "P6_3", "property": "lattice thermal conductivity", "of": {"temperature_K": 600}, "method": {"name": "the phonons' Boltzmann equation with three-phonon, four-phonon and isotope scattering but none by spins, and wave-like tunnelling between branches, on forces from r²SCAN", "program": "The DFT code, phono3py 4.13 and FourPhonon 1.3, with our own scripts for the force constants", "known_error": "In our tests near 300 K, some in PBEsol, crystals that were too anharmonic for this method or had imaginary modes came out at 0.3 to 4 times the measured value."}, "notes": ["An element's sites are numbered in the order in which the structure lists them.", "Wavevectors q are in the reciprocal axes of the conventional cell.", "The remaining notes are on the crystal's structure and ground state.", "r²SCAN can choose the wrong magnetic order, or give one to a crystal that really has none."], "caution": "Some of these results are doubtful; see the notes after them.", "values": {"conductivity_W_per_m_K": null}, "structure": {"cell": {"a": 10.155, "c": 6.353}, "sites": [["La", "6c", 0.1515, 0.3736, 0], ["Co", "2a", 0, 0, 0.1869], ["In", "2b", "1/3", "2/3", 0.5713], ["S", "2b", "1/3", "2/3", 0.193], ["S", "6c", 0.0822, 0.5669, 0.7372], ["S", "6c", 0.0942, 0.2243, 0.4191]], "relaxed_in": "r²SCAN", "starting_structure": "a measured one from the Crystallography Open Database"}, "ground_state": {"method": "r²SCAN", "program": "dft", "energy_above_hull_meV_per_atom": 29, "magnetic_order": "antiferromagnetic"}, "notes_on_the_results": {"notes": ["The conductivity isn't settled, since at 600 K the calculated widths of its phonons are on average 9.7% of their frequencies, and we trust this perturbation theory only up to 8%. The fitted force constants give no imaginary phonon.", "The solution itself came to 0.65 W/(m K), as a mean over directions. That and the figures below may be far off, and count as no values. In our tests, crystals that were too anharmonic mostly came out at 0.4 to 0.9 times their measured conductivities, but CuI at 4 times. The force constants were fitted to the forces in 30 randomly displaced supercells, with Born charges found by perturbation theory with PBEsol+U, on the crystal as relaxed in that, with a U of 3.32 eV on Co.", "By direction, the solution came to 0.57 W/(m K) in the plane of a and b, and 0.80 along c.", "The forces are those of the antiferromagnetic state that was calculated, at 0 K. Its spins then have less symmetry than the crystal, so the fit averages the force constants over their domains, and misses the harmonic forces by 1.8%. Heat that the spins carry is left out, and so is their scattering of phonons. That scattering would lower the lattice's part, above all where the spins are disordered. In our test at 300 K, MnF₂, MnO and MnTe, and NiO and Fe₂O₃ with a U, came out at 0.7 to 1.4 times their measured conductivities, but Cr₂O₃ at 3.4 times.", "The heat capacity is 1.72 MJ/(m³ K). In displacements as large as classical thermal motion's, the cubic forces are 26% of the harmonic ones. The strongest bonds set that figure, which says little of a loosely held atom. Over all the modes, most of which carry little heat, the phonons' widths are on average 9.7% of their frequencies. Four-phonon collisions make 14% of the scattering of those that carry the heat.", "Half of the heat is carried by phonons below 31 cm⁻¹, and nine tenths below 72, in a spectrum that reaches 365 and whose widest gap runs from 326 to 356. Half is carried by free paths of over 14 nm, in modes that hold 0.39% of the heat capacity. Half is carried by phonons that are faster than 2.2 km/s, and half by those that live longer than 5.6 ps. These medians follow whichever modes still carry the heat, so more scattering can raise them.", "By frequency, in steps of 20 cm⁻¹ from zero, the shares of the heat are 16, 55, 15, 5, 1, 2 and 1%, with 4% above 140. By branch, counted from the lowest at each wavevector, the first 6 carry 25, 27, 27, 2, 2 and 3%, and the other 66 together 13%.", "These are the 8 modes with the largest shares of the heat on this mesh of 225 wavevectors, each with its number of equivalent wavevectors, its frequency, speed and lifetime, and their joint share: branch 3 at q = (0, 0, 1/9), ×2, 24 cm⁻¹, 4.1 km/s, 20 ps, 9.1%; branch 3 at q = (1/5, 0, 1/9), ×12, 39 cm⁻¹, 3.2 km/s, 4.7 ps, 7.8%; branch 2 at q = (1/5, 0, 1/9), ×12, 24 cm⁻¹, 2.2 km/s, 8.5 ps, 6.9%; branch 2 at q = (1/5, 0, 0), ×6, 19 cm⁻¹, 2.3 km/s, 13 ps, 6.6%; branch 3 at q = (1/5, 0, 0), ×6, 31 cm⁻¹, 3.2 km/s, 6.2 ps, 6.3%; branch 1 at q = (1/5, 0, 1/9), ×12, 20 cm⁻¹, 2.0 km/s, 9.2 ps, 5.8%; branch 1 at q = (1/5, 0, 0), ×6, 18 cm⁻¹, 2.4 km/s, 9.4 ps, 5.3%; branch 1 at q = (1/5, 0, 2/9), ×12, 31 cm⁻¹, 2.2 km/s, 5.6 ps, 3.5%. The modes nearest Γ also stand for the longer waves that the mesh misses, so their shares, and those of the lowest frequencies, depend on the mesh.", "It would be 11% higher without four-phonon scattering, the same with one isotope of each element, and the same by relaxation times. Tunnelling between modes gives 42% of it, or 0.27 W/(m K), which is left out of the shares of the heat above. Our own correction for the longest sound waves, which phono3py's mesh samples poorly, gives 12% of the conductivity. In grains of 100 nm, whose walls scatter every phonon, it is 0.59 W/(m K), or 91% as much. That includes 0.27 W/(m K) of tunnelling, which was calculated again with the walls' scattering added to the modes' widths. Of the heat in those grains, tunnelling aside, half is carried below 33 cm⁻¹ and nine tenths below 86, and the lowest three branches carry 75%. With tunnelling, the conductivity within such a grain is 0.53 W/(m K) along a, 0.53 along b and 0.70 along c. Tunnelling isn't calculated again for the mean values without four-phonon scattering and with one isotope of each element, but is held at 0.27 W/(m K).", "By the fitted force constants, the lowest optical mode at Γ is 46 cm⁻¹, moving the atoms mostly perpendicular to c, with 85% of its kinetic energy on La and 14% on S; and the lowest mode of the waves that double the cell, at M, is 35 cm⁻¹, moving the atoms mostly perpendicular to c, with 63% of its kinetic energy on La, 19% on S (12% on S2) and 18% on In. Under 40 cm⁻¹ the fit can be off by tens of cm⁻¹, and can hide a weak instability. A mode can be low because its atoms are heavy, so these shares needn't show which atom is held most loosely.", "At 600 K its phonons are strongly damped. Heat then also shifts their frequencies, which is left out, and can change the value by a third or more.", "Its stability wasn't tested further by a spectrum from frozen waves.", "The remaining notes are on the crystal's structure and ground state.", "In its magnetic order, a distortion shifts atoms by up to 0.02 Å, which is averaged out in the structure that is given.", "Without a U, the gap in r²SCAN of a compound with moments on an open d shell can be several times too narrow."]}, "run_times": {"this_property": ["Drawing of randomly displaced supercells: 3 s on 4 vCPUs (Intel Xeon).", "r²SCAN single point, 32 runs (spin-polarised): from 2.5 min (144 atoms, 2 k-points) to 21 min (240 atoms, 2 k-points) on 16 vCPUs (AMD EPYC), summing to 4.9 h.", "r²SCAN single point, 2 runs (240 atoms, 2×2×2 k-mesh, spin-polarised): 26 to 31 min each on 32 vCPUs.", "PBEsol+U single point, 4 runs (48 atoms, spin-polarised): from 41 s (12 k-points) to 1.9 min (48 k-points) on 16 vCPUs (AMD EPYC), summing to 4.7 min.", "PBEsol+U search for the lowest filling of the orbitals (48 atoms, 4 k-points, spin-polarised, light settings): 4.2 min on 16 vCPUs (AMD EPYC).", "PBEsol+U relaxation, 2 runs (48 atoms, spin-polarised): 59 s (12 k-points, 6 steps) and 70 s (24 k-points, 2 steps) on 16 vCPUs (AMD EPYC).", "PBEsol+U single point with band energies, 2 runs (48 atoms, 40 k-points, spin-polarised): 3.6 min (bands at 36 k-points) and 6.8 min (bands at 96 k-points) on 16 vCPUs (AMD EPYC).", "PBEsol+U DFPT permittivity and Born charges with their ground state (48 atoms, 24 k-points, 192-point k-mesh for the field's response in a reduced basis, spin-polarised): 34 min on 32 vCPUs (Intel Xeon).", "phono3py and FourPhonon, phonon Boltzmann transport with three-phonon scattering and randomly sampled four-phonon processes, after a fit of force constants to given forces (24 atoms, 225 three-phonon q-points): 3.1 min on 16 vCPUs (Intel Xeon).", "Together these used 133 vCPU-hours."]}}